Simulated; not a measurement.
{"formula": "Ca2Pd6Ge", "space_group": "P-3m1", "property": "relaxed structure and formation energy", "method": {"name": "r²SCAN", "program": "dft", "known_error": "On alloys and other crystals with few anions or none in our tests, it missed measured formation enthalpies by 0.05 eV per atom and volumes by 1.5% on average. Its competing phases and elements may have used any of our builds. Put on one zero, their energies agreed within 0.13 meV per atom in nine of ten, but about one magnetic run in fifty ended in another state."}, "notes": ["A learned potential took the relaxation's first steps, and DFT finished it. No distortion of lower symmetry was looked for, except any that an order of spins or orbitals brings, so the crystal may be unstable against one.", "The hull is built from a list of measured and predicted phases of these elements, in the same method. Most of those were relaxed by a learned potential and then loosely by DFT, which in a few left the potential's cell as it was.", "In our tests the cohesive energies of 22 transition metals missed by 0.4 eV per atom on average, and a compound carries its elements' errors in proportion.", "The states at the Fermi level are averaged over about 0.1 eV.", "The formation energy is relative to fcc Ca, fcc Pd (ferromagnetic in r²SCAN, unlike the real metal; the moments lower that metal by about 10 meV per Pd atom) and diamond Ge."], "values": {"formation_energy_eV_per_atom": -0.646, "energy_above_hull_meV_per_atom": 54, "cohesive_energy_eV_per_atom": 4.27, "band_gap_eV": 0.0, "states_at_fermi_level_per_eV_per_atom": 0.29, "unenhanced_sommerfeld_coefficient_mJ_per_K2_per_mol_of_atoms": 0.68, "density_g_per_cm3": 8.16, "volume_Å3_per_atom": 17.9, "magnetic_order": "none", "dimensions_of_bonding": 3, "is_polar": false, "nearest_neighbours_Å": {"Pd–Ge": 2.44, "Ca–Pd": 2.95}, "neighbours": {"Ca": "12 Pd (6 at 2.95, 3 at 3.17 and 3 at 3.40 Å)", "Pd": "1 Ge at 2.44 Å, 6 Pd (2 at 2.76, 2 at 2.79 and 2 at 2.93 Å) and 4 Ca (2 at 2.95, 1 at 3.17 and 1 at 3.40 Å)", "Ge": "6 Pd at 2.44 Å"}, "shortest_distances_of_other_pairs_Å": {"Ca–Ge": 3.43, "Ca–Ca": 3.82}, "lowest_mixture_of_other_formulas": [{"formula": "CaPd2", "space_group": "Fd-3m", "share_of_atoms": 0.472, "formation_energy_eV_per_atom": -0.716, "structure_is_from": "the Materials Project"}, {"formula": "Ca3Pd20Ge6", "space_group": "Fm-3m", "share_of_atoms": 0.269, "formation_energy_eV_per_atom": -0.596, "structure_is_from": "Alexandria"}, {"formula": "Ca2Pd9Ge3", "space_group": "C2/c", "share_of_atoms": 0.259, "formation_energy_eV_per_atom": -0.659, "structure_is_from": "Alexandria"}], "energy_above_that_mixture_meV_per_atom": 23}, "structure": {"cell": {"a": 5.694, "c": 5.738}, "sites": [["Ca", "2d", "1/3", "2/3", 0.1702], ["Pd", "6i", 0.1716, 0.8284, 0.6929], ["Ge", "1a", 0, 0, 0]], "relaxed_in": "r²SCAN", "before_relaxation": {"source": "a calculated one from the Alexandria database", "space_group": "P-3m1", "cell": {"a": 5.784, "c": 5.715}, "sites": [["Ca", "2d", "1/3", "2/3", 0.1754], ["Pd", "6i", 0.1725, 0.8275, 0.6945], ["Ge", "1a", 0, 0, 0]]}}, "notes_on_the_results": {"notes": ["The crystal lies 54 meV per atom above another structure of this formula, one built by analogy with a form of Ca₂Pd₆Si, in space group R-3m. That structure has a formation energy of −0.700 eV per atom and 18.0 Å³ per atom, and is listed with 9 atoms in its primitive cell. On its own mesh of k-points, that structure's gap is zero in r²SCAN.", "No lower state came from starting with parallel spins.", "Its electrons could fill whole bands, but these overlap the next by at least 1.53 eV."]}, "run_times": {"relaxation_and_ground_state": ["The learned potential PET-MAD, first guess at the structure, which DFT may not use (9 atoms): 11 s on 4 vCPUs (AMD EPYC).", "r²SCAN single point, 5 runs (9 atoms): from 6 s (180 k-points, light settings) to 18 s (675 k-points) on 4 vCPUs (Intel Xeon), summing to 57 s.", "r²SCAN relaxation, 2 runs (9 atoms, 5 steps): 11 s (336 k-points) and 12 s (675 k-points) on 16 vCPUs (Intel Xeon).", "r²SCAN single point with band energies (9 atoms, 336 k-points, bands at 162 k-points): 5 s on 16 vCPUs (AMD EPYC).", "Together these used 12 vCPU-minutes."]}}